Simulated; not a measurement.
{"formula": "Yb4Ge3Si", "space_group": "Pmm2", "property": "optical response and colour of a metal", "method": {"name": "r²SCAN", "program": "dft", "known_error": "In our tests on 21 metals, its reflectance near 633 nm missed the measured one by 4 percentage points in the median, but by 19 to 28 in copper, TiN and AuAl₂, and in an earlier test by 38 in VN."}, "notes": ["The spectrum is that of independent particles, without local fields or spin–orbit coupling. The free electrons' damping isn't calculated, but taken as 0.1 eV. The transitions between bands are smeared by 0.1 eV, and their lifetimes, which would smooth peaks and dips, are left out.", "A reflectance is a flat surface's at normal incidence, and the colour is that of its mirror reflection in daylight. They and ε are means over polarisations. The film is free-standing and has that mean ε, and the sunlight is AM1.5G. The sphere is far smaller than the wavelength, and a value for a range is a mean over photon energy. The dip is the lowest clear local minimum from 390 to 750 nm, and its place is only rough.", "Correlation, which makes the electrons of a narrow f band heavier, is left out, so the real plasma energies are probably lower. r²SCAN misplaces the f levels of Yb, so the transitions from or to them are unreliable.", "The lowest plasmon is taken as the first energy at which ε₁ rises through zero with an ε₂ under 2, or under 5 if that zero is sharp. The strongest peak of energy loss can lie far higher. Over 8 eV ε₁ often grazes zero, so the plasmon can be many eV wide, and another zero could have counted. Its energy hasn't been tested against measurement.", "The remaining notes are on the crystal's structure and ground state.", "r²SCAN binds trivalent Yb too weakly, by about 0.6 eV for each Yb atom beyond its usual error, and divalent YbCl₂ by 0.4, in our tests against measurement. It also puts Yb's filled 4f levels too high, which narrows the gap of a compound of divalent Yb or closes it."], "caution": "The crystal's structure or ground state is in some doubt; see the notes after the results.", "structure": {"cell": {"a": 3.913, "b": 4.374, "c": 10.597}, "sites": [["Yb", "1a", 0, 0, 0], ["Yb", "1b", 0, 0.5, 0.4996], ["Yb", "1c", 0.5, 0, 0.2745], ["Yb", "1d", 0.5, 0.5, 0.7787], ["Ge", "1a", 0, 0, 0.7176], ["Ge", "1b", 0, 0.5, 0.2134], ["Ge", "1c", 0.5, 0, 0.5576], ["Si", "1d", 0.5, 0.5, 0.0626]], "relaxed_in": "r²SCAN", "starting_structure": "a guess, made by putting other elements into another crystal's structure, and relaxing or resizing it with learned potentials"}, "values": {"unscreened_plasma_energy_of_free_electrons_eV": 2.72, "least_unscreened_plasma_energy_over_polarisations_eV": 2.29, "polarisation_of_plasmon_and_onset": "along a", "lowest_plasmon_eV": 14.05, "interband_onset_eV": null, "reflectance_percent": {"450 nm": 37, "550 nm": 36, "633 nm": 35, "650 nm": 35}, "permittivity_at_633_nm": {"ε1": 5.6, "ε2": 9.5}, "dip_in_reflectance": {"wavelength_nm": 580, "reflectance_percent": 34}, "interband_ε2": {"0.5 eV": 46, "0.75 eV": 31, "1 eV": 20, "1.25 eV": 13, "1.5 eV": 10, "2 eV": 9.3, "3 eV": 11, "5 eV": 9.4}, "colour_CIELAB": {"L*": 67, "a*": -3, "b*": -2, "C*": 3}, "sunlight_absorbed_by_an_opaque_piece_percent": 56, "daylight_through_a_10_nm_film_percent": 39, "width_of_hyperbolic_range_eV": 0.0, "absorption_of_a_small_sphere_in_water_um2_per_um3": {"400 to 700 nm": 13, "700 to 1350 nm": 9.3}, "mean_interband_ε2_from_800_to_2500_nm": 22}, "ground_state": {"method": "r²SCAN", "program": "dft", "energy_above_hull_meV_per_atom": 5, "magnetic_order": "none"}, "notes_on_the_results": {"notes": ["The free electrons' plasma energy is 2.72 eV (3.4 along a, 2.3 along b and 2.3 along c). The plasmon is given for light polarised along a, where the crystal conducts best. That polarisation's ε₁ first rises through zero at 1.56 eV, but with an ε₂ of 11 that is too damped to count as a plasmon. The lowest zero that is sharp, or has little loss, is the plasmon at 14.05 eV.", "Up to 8 eV, the mean ε₂ of the transitions between bands has a local peak of 15 at 3.4 eV. For light polarised along a, the ε₂ of the transitions between bands is already over 1 at 0.3 eV, the lowest energy that is looked at, so no onset is given. A clear window, in which it stays under 1 just above the plasmon, is looked for only where the plasmon lies under 5 eV.", "At 633 nm, depending on the polarisation, it reflects 34% along a, 36% along b and 35% along c, a contrast of 2 points.", "The absorption of a small sphere of it in water has no strong, clear peak between 0.5 and 5 eV, but rises to 52 μm² per μm³ by 5 eV. The sphere's plasmon needs ε₁ near −3.5 and a small ε₂.", "From 3.68 eV to 5.10 eV, ε₁ is negative for one polarisation and positive for another, and that is the widest of several such stretches. But to count as hyperbolic it has to be larger in size than ε₂ in both, and no such range is 0.05 eV wide. Within that stretch it comes nearest at 4.19 eV, where ε is −2.0 + 9.7i along a, 3.4 + 9.1i along b and −3.6 + 9.5i along c.", "The remaining notes are on the crystal's structure and ground state.", "Spin–orbit coupling takes the ground state's density of states at the Fermi level from 0.93 to 3.49 per eV per atom. So large a change may come from a sharp peak, and is then unreliable."]}, "run_times": {"this_property": ["r²SCAN single point with independent-particle optics (8 atoms, 336 k-points, 168-point k-mesh for the optics, 145 bands, k·p interpolation between the k-points): 2.1 min on 4 vCPUs (AMD EPYC)."]}}